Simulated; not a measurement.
{"step": "CCHCCHO* → CCHCCO* + H*", "face": "Ru(10-11)", "about": "Part of a network of reactions for the thermal atomic layer deposition of Ru on itself. The slab was cut from the crystal at rev-vdW-DF2's lattice (a = 2.711, c = 4.276 Å), and is 6.5 Å thick, with its lowest 50% of atoms held. In rev-vdW-DF2 its surface energy is 10% above that of the lowest face that was tried, (0001). In rev-vdW-DF2's tests of this slab with Cl, CO and an adatom, a finer k-mesh than the energies' moved an energy of adsorption by up to 0.02 eV (1.0%), a wider cell (where the site was the same) by 0.008 eV (0.4%), and more held layers by 0.09 eV (4.8%), where the percentages are of those energies' mean size.", "method": "Plane-wave PAW DFT in our DFT code. rev-vdW-DF2 made the structures and vibrations, from starts that learned potentials proposed, and r²SCAN+rVV10, optB88-vdW and RPBE are single points on those structures. optB88-vdW is close kin to rev-vdW-DF2, so their agreement shows little, and RPBE has no dispersion, so it binds large fragments too weakly. A star marks what is adsorbed. Each fragment is alone in its cell on a clean face, where a film that grows is crowded and rough. Energies are electronic, with no zero-point energy unless they say so. The slab is Ru56, with its lowest 28 atoms held, in a cell of 0.93 nm² by 22.5 Å, with a dipole correction. Its k-mesh is 2×2 shifted for structures and 3×3 for energies, which are extrapolated from a Gaussian smearing of 0.2 eV. Each energy had a search for lower electronic states. rev-vdW-DF2's also tested for a magnet, and the other methods have spin only where it found one. Wavenumbers are with the slab held still, so by the reduced mass the stretch of a bond to one of its atoms is too low, by up to about half where that atom is much the lighter. Reactants and products are each at their lowest found, and apart, from runs that aren't among those timed here. Atoms count as bonded within 1.22 times the sum of their covalent radii plus 0.1 Å, and hollows of different stacking aren't told apart.", "search": "The learned potential PET-MAD began 18 scans and 40 guesses with the bonds half made, and refined the lowest, which it also tried at 24 other places. Another learned potential climbed from 32 copies of the lowest tops. DFT tried 4 of the lowest paths, and a lower one may exist. Moves between sites and conformers are taken to be faster than the step. One calculator jumped between all these structures, which is the likely cause of any warning on its trajectory's energy.", "known_errors": ["Against 15 barriers of small molecules on Ru, Rh, Ir and NiAl, derived from measurements (three are those of functionals that match molecular beams, one of them RPBE), the mean absolute error was 0.41 eV (46% of the mean size) in rev-vdW-DF2, 0.50 (55%) in r²SCAN+rVV10, 0.35 (39%) in optB88-vdW and 0.16 (18%) in RPBE. On average rev-vdW-DF2 put the 7 from the gas 0.56 eV (77%) too low, the 5 splittings on the surface 0.29 eV (31%) too low and the 3 recombinations 0.28 eV (22%) too high. In rev-vdW-DF2, 29 differences between them of over 0.2 eV (0.87 on average) were 58% off, and 86% had the right sign. So rev-vdW-DF2 missed our pass mark (0.2 eV and 25%, with differences under 50% off and 85% right in sign). RPBE met it. Trends between faces are barely tested. No measured case had a halogen, a precursor or a large ligand, or was on Mo or a silicide.", "A random 162 steps were searched again on PET-MAD alone, about three times as hard and from another seed. In rev-vdW-DF2 its top was over 0.1 eV lower (about 14% of a typical barrier) in 24, and that much higher in 11. Only 10 of the lower ones were converged saddles that lead to the products, and those were at most 0.5 eV lower.", "As a test of the program alone, VASP made r²SCAN+rVV10 single points on the same structures for 1099 steps of smaller fragments without spin. Its barriers differed from our DFT code's by a mean 0.004 eV (0.6% of their mean size), and by at most 0.03."], "outcome": "The top is a saddle that was converged on DFT's forces, with a negative curvature along its mode. DFT relaxations from its two sides gave the structures before and after it. Those could stop at 0.05 eV/Å, so either may be a shelf and no true minimum.", "top_above_the_reactants_eV": {"rev-vdW-DF2": 0.66, "r²SCAN+rVV10": 0.65, "optB88-vdW": 0.71, "RPBE": 0.53, "range": "0.18 eV, 28% of their mean size (0.06 eV without RPBE)"}, "reaction_energy_eV": {"rev-vdW-DF2": -0.08, "r²SCAN+rVV10": -0.15, "optB88-vdW": -0.01, "RPBE": -0.17, "range": "0.16 eV, 156% of their mean size (0.14 eV without RPBE)", "signs": "too near zero to tell"}, "rates": {"about": "By transition-state theory, at kT/h over the highest in free energy of the top and the two sides, with no tunnelling, diffusion or count of equivalent paths. Where two fragments meet, a constant is per site, and is to be multiplied by both coverages. The adsorbate's atoms vibrate harmonically on a rigid slab, with imaginary modes and those under 50 cm⁻¹ raised to that, which understates the entropy of what is loosely bound.", "°C": [200, 300, 400], "forward": {"rev-vdW-DF2_zero_point_change_to_the_top_eV": -0.11, "rev-vdW-DF2_prefactor_over_the_top_at_300_°C_per_s": "6.0e+12", "log10_rate_constant_per_s": {"rev-vdW-DF2": [6.9, 8.0, 8.7], "r²SCAN+rVV10": [7.0, 8.0, 8.8], "optB88-vdW": [6.4, 7.5, 8.3], "RPBE": [8.3, 9.1, 9.7], "range": [1.9, 1.6, 1.4], "range_without_RPBE": [0.6, 0.5, 0.5]}}, "backward": {"rev-vdW-DF2_zero_point_change_to_the_top_eV": 0.02, "rev-vdW-DF2_prefactor_over_the_top_at_300_°C_per_s": "4.0e+12", "log10_rate_constant_per_s": {"rev-vdW-DF2": [4.5, 5.9, 6.9], "r²SCAN+rVV10": [3.8, 5.4, 6.5], "optB88-vdW": [4.7, 6.1, 7.1], "RPBE": [4.9, 6.3, 7.2], "range": [1.1, 0.9, 0.7], "range_without_RPBE": [0.9, 0.7, 0.6]}}}, "in_rev-vdW-DF2": {"apart": {"CCHCCHO*": "C to 4 Ru; C to 1 Ru; C to 2 Ru; O to 1 Ru", "CCHCCO*": "C to 4 Ru; C to 1 Ru (×2); C to 2 Ru", "H*": "H to 3 Ru"}, "along_the_path": {"before": {"eV_against_the_top_on_the_structures_mesh": -0.01, "parting_C5–H6_Å": 1.24, "bonded": "C to 4 Ru; C to 1 Ru (×2); C to 2 Ru; H to 1 Ru"}, "top": {"eV_against_the_top_on_the_structures_mesh": 0.0, "parting_C5–H6_Å": 1.35, "bonded": "C to 4 Ru; C to 1 Ru (×2); C to 2 Ru; H to 1 Ru"}, "after": {"eV_against_the_top_on_the_structures_mesh": -0.67, "parting_C5–H6_Å": 3.14, "bonded": "C to 4 Ru; C to 1 Ru (×2); C to 2 Ru; H to 2 Ru"}}, "at_the_top": {"bonds_to_the_slab_Å": {"C1–Ru(s)": [2.07, 2.13, 2.17, 2.3], "C2–Ru(s)": [2.23], "C4–Ru(s)": [2.08, 2.18], "C5–Ru(s)": [2.22], "H6–Ru(s)": [1.74]}, "own_bonds_Å": {"C1–C2": 1.44, "C2–H3": 1.1, "C2–C4": 1.45, "C4–C5": 1.49, "C5–H6": 1.35, "C5–O7": 1.21}, "bader_charge_e": -1.05, "bader_charges_e": {"C1": -0.56, "C2": -0.06, "H3": 0.08, "C4": -0.29, "C5": 0.86, "H6": -0.04, "O7": -1.04}, "work_function_eV": {"clean": 5.2, "with_it": 5.53}, "d_band_centre_of_the_bonded_atoms_when_clean_eV": -1.38, "largest_move_of_a_slab_atom_Å": 0.14, "wavenumbers_cm-1": "128i 72 192 265 302 320 377 439 469 528 685 752 840 859 922 1113 1129 1254 1650 1692 3000", "structure_Å": "C1 0.00 0.00 0.90; C2 0.77 0.79 1.83; H3 0.30 1.39 2.62; C4 2.18 0.98 1.55; C5 2.86 2.15 2.16; H6 4.09 2.38 1.64; O7 2.74 2.64 3.26; Ru(s) 1.10 1.46 -0.27; Ru(s) 1.10 -1.31 -0.27; Ru(s) -1.56 1.44 0.02; Ru(s) -1.51 -1.27 0.09; Ru(s) 3.34 0.06 0.08; Ru(s) 3.38 2.84 0.12"}}, "run_times": ["a search for a fragment's poses with the learned potential PET-MAD (63 atoms): 462 s on 16 vCPUs (Intel Xeon).", "a search for a step's saddles with the learned potential PET-MAD (63 atoms): 987 s on 16 vCPUs (Intel Xeon).", "rev-vdW-DF2 search for a saddle and its ends in our DFT code, with the learned potential PET-MAD choosing the steps, 2 runs (63 atoms): 361 to 1,400 s each on 16 vCPUs (AMD EPYC, Intel Xeon).", "rev-vdW-DF2 relaxation of a slab in our DFT code (56 atoms): 27 s on 16 vCPUs (AMD EPYC).", "rev-vdW-DF2 single point on a slab in our DFT code, with a search for lower electronic states, 3 runs (56 to 63 atoms): 19 to 320 s each on 16 vCPUs (AMD EPYC, Intel Xeon).", "r²SCAN+rVV10 single point on a slab in our DFT code, with a search for lower electronic states, 2 runs (56 to 63 atoms): 134 to 153 s each on 16 vCPUs (AMD EPYC).", "optB88-vdW single point on a slab in our DFT code, with a search for lower electronic states, 2 runs (56 to 63 atoms): 45 to 84 s each on 16 vCPUs (AMD EPYC, Intel Xeon).", "RPBE single point on a slab in our DFT code, with a search for lower electronic states, 2 runs (56 to 63 atoms): 39 to 65 s each on 16 vCPUs (AMD EPYC, Intel Xeon).", "searches for saddles and their ends with a learned potential, and not DFT (63 atoms): 15 s on one shared H100.", "rev-vdW-DF2 force constants of an adsorbate by finite differences in our DFT code, 2 runs (63 atoms): 393 to 426 s each on 16 vCPUs (Intel Xeon)."]}